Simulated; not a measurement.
{"formula": "CdSO4", "space_group": "Cmcm", "property": "surface energy and band edges", "of": {"face": "(1 1 0)", "termination": "half a plane of Cd, with O at 1.08 Å beneath it as cut"}, "method": {"name": "r²SCAN on a slab, with HSE06 for the band edges that are marked so", "program": "dft", "known_error": "In our tests on ten faces, ionisation energies were on average 0.4 eV off in HSE06 and 0.8 in r²SCAN, and up to 1.1 and 1.7 too low (MgO), and seven faces' affinities 0.3 and 0.4 eV off on average, and up to 0.9 and 1.2; the surface energy is untested."}, "notes": ["The band edges are the crystal's own, and leave out the face's states in the gap.", "The cut leaves half of one plane on each side, and a face that ends in a whole plane can have very different values.", "The cut breaks 17.0 Cd–O (2.25 to 2.33 Å) bonds per nm², for the two new faces together.", "The slab is bare and stoichiometric. A learned potential (PET-OMat) chose its cut and starting positions, from which r²SCAN relaxed it, with its middle held. A reconstruction may have been missed.", "The remaining notes are on the crystal's structure and ground state.", "The gap in r²SCAN is typically 20 to 30% too narrow, by our tests."], "caution": "Some of these results are doubtful; see the notes after them.", "structure": {"cell": {"a": 5.346, "b": 8.223, "c": 7.178}, "sites": [["Cd", "4a", 0, 0, 0], ["S", "4c", 0, 0.36, 0.25], ["O", "8f", 0, 0.2644, 0.0783], ["O", "8g", 0.2274, 0.4673, 0.25]], "relaxed_in": "r²SCAN", "starting_structure": "a calculated one from the Materials Project", "slab": {"atoms": 60, "thickness_A": 22.4, "surface_cell": {"a": 4.9, "b": 7.18, "gamma": 90.0}}}, "values": {"surface_energy_J_per_m2": 0.72, "ionisation_energy_eV": 7.14, "electron_affinity_eV": 3.34, "ionisation_energy_hse06_eV": 7.96, "electron_affinity_hse06_eV": 2.93, "gap_at_face_eV": 3.6, "filled_surface_states_above_valence_top_eV": 0.21, "tensile_surface_stress_averaged_over_directions_N_per_m": -0.7, "outer_atoms_move_out_from_slab_middle_A": {"Cd": -1.02}}, "ground_state": {"method": "r²SCAN", "program": "dft", "energy_above_hull_meV_per_atom": 0, "magnetic_order": "none"}, "notes_on_the_results": {"notes": ["Relaxing moves Cd atoms by up to 1.1 Å, so the values are of a face that has rearranged, and may no longer end as it was cut.", "Another cut of this face gives 0.71 J/m²."]}, "run_times": {"this_property": ["The learned potential PET-OMat, first guess at the structure, which DFT may not use (12 atoms): 11 s on 4 vCPUs (AMD EPYC).", "The learned potential PET-OMat, screening and relaxations of candidate slabs, 3 runs (at most 128 atoms): from 1.9 min (1 face) to 14 min (13 faces) on 16 vCPUs (AMD EPYC), summing to 18 min.", "r²SCAN relaxation in a fixed cell, 10 runs (cell with vacuum): from 13 s (36 atoms, 9 k-points, 7 steps) to 66 s (60 atoms, 12 k-points, 9 steps) on 16 vCPUs (AMD EPYC), summing to 5.7 min.", "r²SCAN single point, 11 runs (cell with vacuum): from 11 s (36 atoms, 15 k-points) to 26 s (72 atoms, 10 k-points) on 16 vCPUs (AMD EPYC), summing to 3.3 min.", "r²SCAN single point, 7 runs: from 9 s (12 atoms, 72 k-points) to 28 s (36 atoms, 12 k-points, cell with vacuum) on 4 vCPUs (AMD EPYC), summing to 2.2 min.", "r²SCAN single point with band energies, 5 runs (bands at 22 k-points, cell with vacuum): from 33 s (60 atoms, 12 k-points) to 56 s (72 atoms, 10 k-points) on 16 vCPUs (AMD EPYC), summing to 3.7 min.", "r²SCAN single point with band energies, 2 runs (12 atoms, bands at 1 k-point): 6 s (45 k-points) and 7 s (63 k-points) on 4 vCPUs (AMD EPYC).", "HSE06 single point with band energies (12 atoms, 45 k-points, bands at 2 k-points): 14 s on 16 vCPUs (AMD EPYC).", "HSE06 single point, 5 runs (6 k-points, cell with vacuum): from 25 s (36 atoms) to 89 s (48 atoms) on 16 vCPUs (AMD EPYC), summing to 4.8 min.", "Together these used 9.6 vCPU-hours.", "These runs were for 5 cuts of its faces together."]}}